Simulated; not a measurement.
{"formula": "SrSi2O5", "space_group": "Cmce", "property": "vacancy", "of": {"defect": "O vacancy", "site": ["O", "8f", 0, 0.0144, 0.7569], "charge": 0}, "method": {"name": "r²SCAN supercell, relaxed in a fixed cell", "program": "dft", "known_error": "In 25 pure metals the vacancy's energy was 0.3 eV from the measured one on average and up to 1.1 eV off, and O's in twelve oxides 0.8 eV and up to 1.9; no alloy or metallic compound was checked, and of magnetic compounds only two oxides, whose O vacancies were 0.3 and 0.9 eV too high."}, "notes": ["It is in a supercell of 128 atoms that repeats every 10.5 Å.", "In the compound the chemical potential of O is at most its element's, and wherever it is lower, the vacancy costs less by as much.", "Only the neutral defect was calculated, though in a crystal with a gap a charged one may cost less.", "An element's sites are numbered in the order in which the structure lists them.", "The remaining notes are on the crystal's structure and ground state.", "The gap in r²SCAN is typically 20 to 30% too narrow, by our tests."], "caution": "The crystal's structure or ground state is in some doubt; see the notes after the results.", "structure": {"cell": {"a": 5.242, "b": 9.29, "c": 13.467}, "sites": [["Sr", "8f", 0, 0.1591, 0.0836], ["Si", "8f", 0, 0.008, 0.6381], ["Si", "8f", 0, 0.1764, 0.8172], ["O", "8e", 0.25, 0.2515, 0.25], ["O", "8f", 0, 0.0144, 0.7569], ["O", "8f", 0, 0.1626, 0.3977], ["O", "16g", 0.2455, 0.0924, 0.9066]], "relaxed_in": "r²SCAN", "starting_structure": "a measured one from the Crystallography Open Database"}, "values": {"formation_energy_with_its_atom_put_in_its_element_eV": 5.31, "the_same_with_no_atom_moved_eV": 6.1, "element_as": "O₂ molecules", "change_of_net_moment_muB": 0.0}, "ground_state": {"method": "r²SCAN", "program": "dft", "energy_above_hull_meV_per_atom": 117, "magnetic_order": "none"}, "notes_on_the_results": {"notes": ["Of the sites that DFT relaxed, the cheapest is O2.", "Relaxing moves the nearest atoms: 2 Si by 0.11 to 0.25 Å inwards.", "The crystal's gap in r²SCAN is 5.20 eV, and the vacancy leaves 2.0 electrons in it, about 0.9 eV above the valence band.", "A learned potential (PET-OMat) gave DFT its first guesses, and looked for other minima only at other sites. Also relaxed: O1, 1.31 eV higher (its largest move is Si's 0.20 Å and its highest filled level lies about 1.5 eV above the valence band). Further sites were relaxed only with that potential, which puts O4 and O3 higher, though it can misrank them.", "The remaining notes are on the crystal's structure and ground state.", "Learned potentials relaxed some other structures of this formula and put them higher, and DFT didn't calculate them, so one may still be lower."]}, "run_times": {"this_property": ["The learned potential PET-OMat, relaxations of a supercell with a vacancy (127 atoms, 4 defect positions): 1.9 min on 16 vCPUs (AMD EPYC).", "r²SCAN relaxation in a fixed cell, 3 runs (6 k-points): from 43 s (128 atoms, 5 steps) to 69 s (127 atoms, 9 steps) on 16 vCPUs (AMD EPYC), summing to 2.8 min.", "r²SCAN single point, 7 runs (127 atoms): from 34 s (6 k-points) to 73 s (18 k-points) on 16 vCPUs (AMD EPYC), summing to 6.3 min.", "r²SCAN single point, 2 runs (32 atoms): 15 s (24 k-points) and 25 s (72 k-points) on 4 vCPUs (AMD EPYC).", "Together these used 3.0 vCPU-hours.", "Its runs, timed or not, include those on the perfect crystal, but not any shared ones behind its element's energy."]}}